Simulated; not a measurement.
{"formula": "YScO3", "space_group": "Ibca", "property": "quasiparticle band gap", "method": {"name": "G₀W₀ from r²SCAN, without phonons or spin–orbit coupling, but for the values that name the coupling", "program": "dft", "known_error": "In our tests on 25 oxides such as SnO₂, CaO and LaAlO₃, G₀W₀ from r²SCAN missed 12 measured band gaps by 0.4 eV on average, either way, and lay 0.3 above 13 edges of absorption."}, "notes": ["For the gap with spin–orbit coupling, each band edge is moved as the coupling moves it in r²SCAN.", "Excitons absorb light below this gap: by some tens of meV in a covalent semiconductor, by up to several tenths of an eV in an oxide, and by 1 to 4 eV where molecular ions or separate groups, such as NO₂⁻ or VO₄³⁻, hold them.", "The DFT code gives the quasiparticle levels, and our own scripts extrapolate them in plane waves and k-points and interpolate them onto a denser mesh of k-points.", "Coordinates of k are in the reciprocal axes of the conventional cell."], "caution": "Some of these results are doubtful; see the notes after them.", "values": {"band_gap_eV": 6.24, "gap_type": "indirect, but nearly direct", "valence_top_at": "near k = (0, 0.33, 0)", "conduction_bottom_at": "Γ", "least_direct_gap_eV": 6.26, "least_direct_gap_at": "Γ", "numerical_error_eV": 0.09, "quasiparticle_weight_at_valence_top": 0.77, "quasiparticle_weight_at_conduction_bottom": 0.82, "gap_between_the_same_states_in_r²SCAN_eV": 4.54, "gap_between_the_same_states_with_bare_exchange_eV": 14.6, "band_gap_with_spin_orbit_eV": 6.23, "valence_top_with_spin_orbit_at": "near k = (0, 0.42, 0)", "least_direct_gap_with_spin_orbit_eV": 6.26}, "measured": ["Measured on YScO3 (amorphous): band gap 6.0 eV (film).", "Measured on YScO3 (phase not stated): band gap 5.8 eV (film, co-sputtered on Ge)."], "structure": {"cell": {"a": 10.187, "b": 10.213, "c": 10.293}, "sites": [["Y", "8d", 0.25, 0.0322, 0], ["Y", "8e", 0, 0.25, 0.0361], ["Sc", "8b", 0.25, 0.25, 0.25], ["Sc", "8c", 0.4626, 0, 0.25], ["O", "16f", 0.1098, 0.1505, 0.8744], ["O", "16f", 0.1163, 0.1082, 0.1616], ["O", "16f", 0.1577, 0.1224, 0.6182]], "relaxed_in": "r²SCAN", "starting_structure": "an ordered model of a disordered alloy, made by putting other elements into a structure from the Materials Project or the Crystallography Open Database and relaxing it with the learned potential PET-OMat"}, "ground_state": {"method": "r²SCAN", "program": "dft", "energy_above_hull_meV_per_atom": 38, "band_gap_eV": 4.54, "magnetic_order": "none"}, "notes_on_the_results": {"notes": ["At their nearest, the two edges' k-points lie 0.21 Å⁻¹ apart.", "Other k-points, in another valley or along a flat band, lie so near an edge in energy that whether the gap is direct is too close to tell. Taken at face value, the valence band is about as high at a point near k = (0, 0, 0.38) as at a point near k = (0, 0.33, 0).", "In r²SCAN the valence-band top is at a point near k = (0, 0, 0.35), where G₀W₀'s band is too near its own top to tell which is higher.", "On 8 k-points, with the screening and the empty bands cut off at 100 eV, G₀W₀'s gap is an unconverged 5.78 eV. Extrapolating the mesh, from 4 and 8 points, changes that by 0.00 eV. Extrapolating the basis, by runs with harder PAW files and cutoffs of up to 260 eV on a coarser mesh, and by a remainder that is fitted to higher cutoffs in small cells, changes it by +0.46 eV. An edge lies between the mesh's points, where the correction is interpolated. The numerical error is about ±0.09 eV, mostly from the basis.", "Spin–orbit coupling changes r²SCAN's gap by under 0.02 eV.", "The remaining notes are on the crystal's structure and ground state.", "Another structure of this formula, one from the Materials Project in space group Pnma, lies 23 meV per atom below the crystal."]}, "run_times": {"this_property": ["G₀W₀@r²SCAN quasiparticle energies with their ground state, 3 runs (40 atoms): from 31 s (4 k-points, 1,376 bands, 100 eV screening cutoff) to 66 s (2×2×2 k-mesh, 1,376 bands, 100 eV screening cutoff) on 16 vCPUs, summing to 2.6 min.", "G₀W₀@r²SCAN quasiparticle energies with their ground state, 2 runs (40 atoms, 1 k-point): 77 s (1,376 bands, 100 eV screening cutoff) and 2.4 min (1,468 bands, 105 eV screening cutoff) on 4 vCPUs (Intel Xeon).", "G₀W₀@r²SCAN quasiparticle energies with their ground state (40 atoms, 1 k-point, 5,257 bands, 260 eV screening cutoff): 53 s on 60 vCPUs (AMD EPYC).", "r²SCAN+SOC single point with band energies (40 atoms, 3×3×3 k-mesh, with a search for the band edges over many further k-points): 64 s on 16 vCPUs (Intel Xeon).", "r²SCAN single point with band energies (40 atoms, 3×3×3 k-mesh, bands at 1 k-point): 37 s on 4 vCPUs (Intel Xeon Platinum 8175M).", "Together these used 2.1 vCPU-hours."]}}